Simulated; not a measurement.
{"formula": "Na8EuSn6", "space_group": "P2_1/m", "property": "relaxed structure and formation energy", "method": {"name": "r²SCAN", "program": "dft", "known_error": "On alloys and other crystals with few anions or none in our tests, it missed measured formation enthalpies by 0.05 eV per atom and volumes by 1.5% on average. Its competing phases and elements may have used any of our builds. Put on one zero, their energies agreed within 0.13 meV per atom in nine of ten, but about one magnetic run in fifty ended in another state."}, "notes": ["The values with spin–orbit coupling rest on a further run, with no atom moved and the spins started along c. All the others leave it out.", "The hull is built from a list of measured and predicted phases of these elements, in the same method. Most of those were relaxed by a learned potential and then loosely by DFT, which in a few left the potential's cell as it was.", "A label such as Na1 counts that element's sites, in the structure's order.", "Our list of phases has no other structure of this formula, so none was compared.", "So a metal's formation energy can be about 0.1 eV too high for each Sn atom, as our fit to measured intermetallics also finds, with a wide scatter. That changes its energy above the hull only where elemental Sn is a competing phase.", "r²SCAN can choose the wrong magnetic order in a metal."], "caution": "Some of these results are doubtful; see the notes after them.", "values": {"formation_energy_eV_per_atom": -0.327, "energy_above_hull_meV_per_atom": 9, "cohesive_energy_eV_per_atom": 2.35, "band_gap_eV": 0.0, "states_at_fermi_level_per_eV_per_atom": null, "unenhanced_sommerfeld_coefficient_mJ_per_K2_per_mol_of_atoms": null, "density_g_per_cm3": 3.7, "volume_Å3_per_atom": 31.38, "magnetic_order": "antiferromagnetic", "kind_of_order_is_decided_in_this_method": true, "net_moment_μB_per_formula_unit": 0.0, "formation_energy_with_spin_orbit_eV_per_atom": -0.329, "band_gap_with_spin_orbit_eV": 0.0, "states_at_fermi_level_with_spin_orbit_per_eV_per_atom": null, "dimensions_of_bonding": 3, "is_polar": false, "nearest_neighbours_Å": {"Sn–Sn": 2.83, "Na–Sn": 3.09, "Eu–Sn": 3.46}, "neighbours": {"Na1": "4 Sn (2 at 3.26 and 2 at 3.40 Å), 6 Na at 3.53 to 4.20 Å and 1 Eu at 3.72 Å", "Na2": "5 Sn (1 at 3.11, 2 at 3.32 and 2 at 3.34 Å), 1 Eu at 3.67 Å and 6 Na (1 at 3.78, 3 at 4.04 and 2 at 4.20 Å)", "Na3": "5 Sn at 3.17 to 3.48 Å and 5 Na (2 at 3.25, 1 at 3.64 and 2 at 3.73 Å)", "Na4": "5 Sn (1 at 3.09, 2 at 3.11 and 2 at 3.54 Å), 1 Eu at 3.55 Å and 6 Na at 3.55 to 3.91 Å", "Na5": "5 Sn (2 at 3.11, 1 at 3.13 and 2 at 3.64 Å), 6 Na (2 at 3.31, 1 at 3.74 and 3 at 3.78 Å) and 1 Eu at 3.57 Å [1 more Sn at 3.88 Å]", "Na6": "4 Sn (2 at 3.19, 1 at 3.54 and 1 at 3.59 Å), 7 Na (6 at 3.25 to 3.57 and 1 at 4.19 Å) and 1 Eu at 4.19 Å", "Na7": "4 Sn (2 at 3.34, 1 at 3.54 and 1 at 3.82 Å) and 6 Na at 3.73 to 4.19 Å", "Na8": "4 Sn (1 at 3.14, 1 at 3.16 and 2 at 3.29 Å) and 4 Na (1 at 3.33, 2 at 3.53 and 1 at 3.64 Å)", "Eu": "10 Sn (4 at 3.46, 2 at 3.55 and 4 at 3.58 Å) and 5 Na (4 at 3.55 to 3.72 and 1 at 4.19 Å)", "Sn1, Sn2 and Sn4": "2 Sn at 2.83 to 2.93 Å, 6 Na at 3.09 to 3.64 Å and 2 Eu at 3.46 to 3.58 Å", "Sn3 and Sn5": "2 Sn at 2.83 to 2.93 Å, 5 Na at 3.11 to 3.54 Å and 2 Eu at 3.55 to 3.58 Å [more Na from 3.88 Å]", "Sn6": "8 Na at 3.14 to 3.82 Å and 2 Sn at 3.20 Å [1 more Na at 4.31 Å]"}, "lowest_mixture_of_other_formulas": [{"formula": "Na9Sn4", "space_group": "P6_3/mmc", "share_of_atoms": 0.558, "formation_energy_eV_per_atom": -0.247, "structure_is_from": "the Materials Project"}, {"formula": "Na10EuSn12", "space_group": "I-43m", "share_of_atoms": 0.338, "formation_energy_eV_per_atom": -0.339, "structure_is_from": "the Materials Project"}, {"formula": "EuSn", "space_group": "Cmcm", "share_of_atoms": 0.104, "formation_energy_eV_per_atom": -0.806, "structure_is_from": "the Materials Project"}], "energy_above_that_mixture_meV_per_atom": 9}, "structure": {"cell": {"a": 12.779, "b": 5.075, "c": 15.936, "beta": 114.36}, "sites": [["Na", "2e", 0.0911, 0.25, 0.2302], ["Na", "2e", 0.114, 0.25, 0.9849], ["Na", "2e", 0.213, 0.25, 0.6211], ["Na", "2e", 0.3948, 0.25, 0.4359], ["Na", "2e", 0.4168, 0.25, 0], ["Na", "2e", 0.6771, 0.25, 0.4411], ["Na", "2e", 0.7116, 0.25, 0.191], ["Na", "2e", 0.929, 0.25, 0.6231], ["Eu", "2e", 0.3676, 0.25, 0.2051], ["Sn", "2e", 0.4644, 0.25, 0.8221], ["Sn", "2e", 0.4806, 0.25, 0.6479], ["Sn", "2e", 0.6998, 0.25, 0.9652], ["Sn", "2e", 0.7183, 0.25, 0.6783], ["Sn", "2e", 0.849, 0.25, 0.8712], ["Sn", "2e", 0.9505, 0.25, 0.434]], "relaxed_in": "r²SCAN", "before_relaxation": {"source": "a calculated one from the Open Quantum Materials Database", "space_group": "P2_1/m", "cell": {"a": 12.759, "b": 5.001, "c": 15.541, "beta": 109.51}, "sites": [["Na", "2e", 0.0605, 0.25, 0.2481], ["Na", "2e", 0.1092, 0.25, 0.9818], ["Na", "2e", 0.2516, 0.25, 0.6763], ["Na", "2e", 0.3904, 0.25, 0.4434], ["Na", "2e", 0.4091, 0.25, 0.0032], ["Na", "2e", 0.6674, 0.25, 0.4221], ["Na", "2e", 0.6893, 0.25, 0.167], ["Na", "2e", 0.938, 0.25, 0.5774], ["Eu", "2e", 0.3424, 0.25, 0.2061], ["Sn", "2e", 0.4924, 0.25, 0.8363], ["Sn", "2e", 0.5056, 0.25, 0.6548], ["Sn", "2e", 0.7183, 0.25, 0.9624], ["Sn", "2e", 0.7368, 0.25, 0.667], ["Sn", "2e", 0.8641, 0.25, 0.8566], ["Sn", "2e", 0.8994, 0.25, 0.3652]]}}, "notes_on_the_results": {"notes": ["DFT reaches this structure both by itself and after a learned potential has taken the relaxation's first steps. No distortion of lower symmetry was looked for, except any that an order of spins or orbitals brings, so the crystal may be unstable against one.", "The crystal's relaxation moved far from the starting structure.", "The formation energy is relative to bcc Na, distorted bcc Eu (antiferromagnetic in r²SCAN) and grey Sn.", "No value is given for the states at the Fermi level or the Sommerfeld coefficient, since the states vary too steeply with energy there for an average to describe them."]}, "run_times": {"relaxation_and_ground_state": ["The learned potential PET-OMat, first guess at the structure, which DFT may not use (30 atoms): 10 s on 4 vCPUs (AMD EPYC).", "r²SCAN single point, 44 runs (spin-polarised): from 19 s (30 atoms, 15 k-points) to 4.1 min (60 atoms, 60 k-points) on 16 vCPUs (AMD EPYC), summing to 45 min.", "r²SCAN relaxation, 6 runs (spin-polarised): from 86 s (30 atoms, 48 k-points, 5 steps) to 10 min (60 atoms, 24 k-points, 15 steps) on 16 vCPUs, summing to 25 min.", "r²SCAN single point with band energies (60 atoms, 54 k-points, bands at 104 k-points, spin-polarised): 9.4 min on 16 vCPUs (AMD EPYC).", "r²SCAN single point with density of states (60 atoms, 18 k-points, 144-point k-mesh for the density of states, spin-polarised): 3.9 min on 16 vCPUs (AMD EPYC).", "r²SCAN+SOC single point with density of states (60 atoms, 18 k-points, 144-point k-mesh for the density of states): 16 min on 16 vCPUs (AMD EPYC).", "Together these used 27 vCPU-hours."]}}